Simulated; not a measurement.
{"formula": "Cu2SiSe2S", "space_group": "Cmc2_1", "property": "large polarons", "method": {"name": "r²SCAN, by Fröhlich's model and Feynman's solution of it, from the band masses, the Born charges and the vibrations at Γ", "program": "dft", "known_error": "In our tests on six simple semiconductors and halides, the electrons' coupling lay within 20% of the value that follows from measurements in five (listed by Devreese, arXiv:cond-mat/0004497) and was half of it in CuCl (whose measured phonon we took from memory), and holes, edges of d or f bands and compounds of Pb, Bi or Po weren't tested."}, "notes": ["Spin–orbit coupling is left out. Where an edge is made of the levels of Se, other than s levels, it can change that carrier's mass severalfold, and the other values change with the mass.", "Masses are in electron masses, at the polar phonons' energy from each band edge, and α is the Fröhlich coupling. The model leaves out short-range forces, which can trap a carrier whatever its α.", "Here k is in the reciprocal vectors of the cell that is given.", "The remaining notes are on the crystal's structure and ground state.", "r²SCAN puts Cu's and Ag's filled d levels too high, so such a compound's gap is typically 0.6 to 1.1 eV too narrow, and can close."], "caution": "Some of these results are doubtful; see the notes after them.", "structure": {"cell": {"a": 11.426, "b": 6.575, "c": 6.225}, "sites": [["Cu", "8b", 0.1508, 0.1731, 0], ["Si", "4a", 0, 0.3394, 0.4855], ["Se", "8b", 0.1636, 0.1768, 0.3826], ["S", "4a", 0, 0.3485, 0.8521]], "relaxed_in": "r²SCAN", "starting_structure": "a calculated one, made by putting other elements into a structure from the Materials Project or the Crystallography Open Database and relaxing it with the learned potential PET-OMat"}, "values": {"electron_frohlich_coupling": 0.168, "electron_polaron_binding_meV": 6.7, "electron_polaron_mass_m_e": 0.19, "hole_frohlich_coupling": 0.326, "hole_polaron_binding_meV": 13, "hole_polaron_mass_m_e": 0.74, "mean_longitudinal_polar_phonon_meV": 40}, "ground_state": {"method": "r²SCAN", "program": "dft", "energy_above_hull_meV_per_atom": 32, "magnetic_order": "none"}, "notes_on_the_results": {"notes": ["ε∞ is 9.00 and ε₀ is 11.0, and 1/ε∞ − 1/ε₀, as a mean over directions, is 0.0200. The longitudinal polar modes that screen most lie between 19 and 57 meV.", "Electrons, at Γ: the conductivity mass is 0.19, and α uses ⟨√m⟩² = 0.20. Summed over the polar modes, α is 0.17, and with a mean phonon of 40 meV the length √(ħ/2mω) is 22.0 Å. The polaron is bound by 6.7 meV, and its mass is 0.19. Another valley at a point near k = (0, 0.66, 0.27), 0.07 eV further from the gap, is left out.", "Holes, at a point near k = (1, 0.27, 0): the conductivity mass is 0.70, and α uses ⟨√m⟩² = 0.72. Summed over the polar modes, α is 0.33, and with a mean phonon of 40 meV the length √(ħ/2mω) is 11.5 Å. The polaron is bound by 13.1 meV, and its mass is 0.74.", "With so narrow a calculated gap, ε∞ and a light band's mass can be far off, and the polarons' values with them.", "The remaining notes are on the crystal's structure and ground state.", "Another structure of this formula, one from our own calculations in space group Cc, lies 22 meV per atom below the crystal."]}, "run_times": {"this_property": ["r²SCAN DFPT Γ-point phonons, permittivity and Born charges with their ground state (12 atoms, 96 k-points, 392-point k-mesh for the density and further k-points of its own for the field's response): 94 s on 16 vCPUs (AMD EPYC).", "r²SCAN single point with band energies, 5 runs (12 atoms, 48 k-points): from 9 s (bands at 1 k-point) to 28 s (bands at 56 k-points) on 4 vCPUs (AMD EPYC), summing to 84 s.", "r²SCAN single point with band energies (12 atoms, 48 k-points, bands at 99 k-points): 16 s on 16 vCPUs (AMD EPYC).", "Together these used 35 vCPU-minutes."]}}